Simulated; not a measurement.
{"formula": "LaScIr", "space_group": "P4/nmm", "property": "relaxed structure and formation energy", "method": {"name": "r²SCAN", "program": "dft", "known_error": "On alloys and other crystals with few anions or none in our tests, it missed measured formation enthalpies by 0.05 eV per atom and volumes by 1.5% on average. Its competing phases and elements may have used one too. Put on one zero, their energies agreed within 0.13 meV per atom in nine of ten, but about one magnetic run in fifty ended in another state."}, "notes": ["A learned potential took the relaxation's first steps, and DFT finished it. No distortion of lower symmetry was looked for, except any that an order of spins or orbitals brings, so the crystal may be unstable against one.", "The values with spin–orbit coupling rest on a further run, with no atom moved. All the others leave it out.", "The hull is built from a list of measured and predicted phases of these elements, in the same method. Most of those were relaxed by a learned potential and then loosely by DFT, which in a few left the potential's cell as it was.", "In our tests the cohesive energies of 22 transition metals missed by 0.4 eV per atom on average, and a compound carries its elements' errors in proportion.", "The states at the Fermi level are averaged over about 0.1 eV."], "structure": {"origin_choice": 2, "cell": {"a": 4.625, "c": 6.686}, "sites": [["La", "2c", 0.25, 0.25, 0.3733], ["Sc", "2a", 0.75, 0.25, 0], ["Ir", "2c", 0.25, 0.25, 0.7767]], "relaxed_in": "r²SCAN", "before_relaxation": {"source": "a calculated one from the Alexandria database", "space_group": "P4/nmm", "origin_choice": 2, "cell": {"a": 4.599, "c": 6.805}, "sites": [["La", "2c", 0.25, 0.25, 0.3698], ["Sc", "2a", 0.75, 0.25, 0], ["Ir", "2c", 0.25, 0.25, 0.7754]]}}, "values": {"formation_energy_eV_per_atom": -0.767, "energy_above_hull_meV_per_atom": 8, "cohesive_energy_eV_per_atom": 5.79, "band_gap_eV": 0.0, "states_at_fermi_level_per_eV_per_atom": 1.08, "unenhanced_sommerfeld_coefficient_mJ_per_K2_per_mol_of_atoms": 2.55, "density_g_per_cm3": 8.73, "volume_Å3_per_atom": 23.84, "magnetic_order": "none", "formation_energy_with_spin_orbit_eV_per_atom": -0.763, "band_gap_with_spin_orbit_eV": 0.0, "states_at_fermi_level_with_spin_orbit_per_eV_per_atom": 1.05, "dimensions_of_bonding": 3, "is_polar": false, "nearest_neighbours_Å": {"La–Ir": 2.7, "Sc–Ir": 2.75}, "neighbours": {"La": "5 Ir (1 at 2.70 and 4 at 3.42 Å), 4 Sc at 3.40 Å and 4 La at 3.68 Å", "Sc": "4 Ir at 2.75 Å, 4 Sc at 3.27 Å and 4 La at 3.40 Å [distorted cuboctahedron]", "Ir": "5 La (1 at 2.70 and 4 at 3.42 Å) and 4 Sc at 2.75 Å"}, "lowest_mixture_of_other_formulas": [{"formula": "La7Ir3", "space_group": "P6_3mc", "share_of_atoms": 0.476, "formation_energy_eV_per_atom": -0.635, "structure_is_from": "the Materials Project"}, {"formula": "Sc11Ir4", "space_group": "Fm-3m", "share_of_atoms": 0.306, "formation_energy_eV_per_atom": -0.746, "structure_is_from": "the Materials Project"}, {"formula": "ScIr", "space_group": "Pm-3m", "share_of_atoms": 0.218, "formation_energy_eV_per_atom": -1.122, "structure_is_from": "the Materials Project"}], "energy_above_that_mixture_meV_per_atom": 8}, "notes_on_the_results": {"notes": ["The formation energy is relative to double hcp La, hcp Sc (ferromagnetic in r²SCAN, unlike the real metal; the moments lower it by about 40 meV per atom) and fcc Ir.", "Another structure of this formula, one built by analogy with a form of LaIrIn, in space group Pnma, lies 7 meV per atom below the crystal. That structure has a formation energy of −0.774 eV per atom and 23.6 Å³ per atom, and is listed with 12 atoms in its primitive cell. On its own mesh of k-points, that structure's gap is zero in r²SCAN.", "No lower state came from starting with parallel or opposed spins."]}, "run_times": {"relaxation_and_ground_state": ["The learned potential PET-MAD, first guess at the structure, which DFT may not use (6 atoms): 15 s on 4 vCPUs (AMD EPYC).", "r²SCAN single point, 17 runs: from 6 s (6 atoms, 216 k-points, spin-polarised, light settings) to 34 s (12 atoms, 108 k-points, spin-polarised, light settings) on 4 vCPUs, summing to 4.2 min.", "r²SCAN relaxation, 2 runs (6 atoms): 14 s (294 k-points, 7 steps) and 15 s (640 k-points, 5 steps) on 4 vCPUs (AMD EPYC 9R45).", "r²SCAN single point with band energies (6 atoms, 294 k-points, bands at 157 k-points): 10 s on 4 vCPUs (AMD EPYC 9R45).", "r²SCAN single point with density of states (6 atoms, 245 k-points, 1,960-point k-mesh for the density of states): 20 s on 4 vCPUs (Intel Xeon Platinum 8488C).", "r²SCAN+SOC single point with density of states (6 atoms, 245 k-points, 1,960-point k-mesh for the density of states): 20 s on 16 vCPUs (Intel Xeon).", "Together these used 27 vCPU-minutes."]}}